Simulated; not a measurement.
{"formula": "LaY2Si6", "space_group": "P6/mmm", "property": "optical response and colour of a metal", "method": {"name": "r²SCAN", "program": "dft", "known_error": "In our tests on 21 metals, its reflectance near 633 nm missed the measured one by 4 percentage points in the median, but by 19 to 28 in copper, TiN and AuAl₂, and in an earlier test by 38 in VN."}, "notes": ["The spectrum is that of independent particles, without local fields or spin–orbit coupling. The free electrons' damping isn't calculated, but taken as 0.1 eV. The transitions between bands are smeared by 0.1 eV, and their lifetimes, which would smooth peaks and dips, are left out.", "A reflectance is a flat surface's at normal incidence, and the colour is that of its mirror reflection in daylight. They and ε are means over polarisations. The film is free-standing and has that mean ε, and the sunlight is AM1.5G. The sphere is far smaller than the wavelength, and a value for a range is a mean over photon energy.", "r²SCAN misplaces the f levels of La, so the transitions from or to them are unreliable.", "The lowest plasmon is taken as the first energy at which ε₁ rises through zero with an ε₂ under 2, or under 5 if that zero is sharp. The strongest peak of energy loss can lie far higher. Over 8 eV ε₁ often grazes zero, so the plasmon can be many eV wide, and another zero could have counted. Its energy hasn't been tested against measurement."], "structure": {"cell": {"a": 7.092, "c": 4.123}, "sites": [["La", "1a", 0, 0, 0], ["Y", "2c", "1/3", "2/3", 0], ["Si", "6k", 0.3371, 0, 0.5]], "relaxed_in": "r²SCAN", "starting_structure": "a calculated one from the Alexandria database"}, "values": {"unscreened_plasma_energy_of_free_electrons_eV": 5.97, "least_unscreened_plasma_energy_over_polarisations_eV": 4.67, "polarisation_of_plasmon_and_onset": "across c", "lowest_plasmon_eV": 15.17, "interband_onset_eV": null, "reflectance_percent": {"450 nm": 62, "550 nm": 67, "633 nm": 69, "650 nm": 70}, "permittivity_at_633_nm": {"ε1": -16, "ε2": 19}, "interband_ε2": {"0.5 eV": 59, "0.75 eV": 40, "1 eV": 44, "1.25 eV": 45, "1.5 eV": 36, "2 eV": 18, "3 eV": 8.5, "5 eV": 9.3}, "plasmonic_quality_−ε1/ε2_at_633_nm": 0.86, "colour_CIELAB": {"L*": 86, "a*": 0, "b*": 4, "C*": 4}, "sunlight_absorbed_by_an_opaque_piece_percent": 31, "daylight_through_a_10_nm_film_percent": 24, "width_of_hyperbolic_range_eV": 0.0, "absorption_of_a_small_sphere_in_water_um2_per_um3": {"400 to 700 nm": 16, "700 to 1350 nm": 3.6}, "mean_interband_ε2_from_800_to_2500_nm": 44}, "ground_state": {"method": "r²SCAN", "program": "dft", "energy_above_hull_meV_per_atom": 82, "magnetic_order": "none"}, "notes_on_the_results": {"notes": ["The free electrons' plasma energy is 5.97 eV (6.5 across c and 4.7 along c). The plasmon is given for light polarised across c, where the crystal conducts best. With the transitions between bands, the lowest plasmon lies at 15.17 eV, where that polarisation's ε₁ rises through zero and ε₂, with the free electrons' part, is 0.17.", "Up to 8 eV, the mean ε₂ of the transitions between bands has a local peak of 11 at 4.2 eV. For light polarised across c, the ε₂ of the transitions between bands is already over 1 at 0.3 eV, the lowest energy that is looked at, so no onset is given. A clear window, in which it stays under 1 just above the plasmon, is looked for only where the plasmon lies under 5 eV.", "At 633 nm, by axis, ε is −24 + 21i across c and −2.2 + 15i along c. Depending on the polarisation, it reflects 78% across c and 52% along c, a contrast of 26 points.", "The absorption of a small sphere of it in water has no strong, clear peak between 0.5 and 5 eV, but rises to 57 μm² per μm³ by 5 eV. The sphere's plasmon needs ε₁ near −3.5 and a small ε₂.", "From 2.56 eV to 4.16 eV, ε₁ is negative for one polarisation and positive for another, and that is the widest of several such stretches. But to count as hyperbolic it has to be larger in size than ε₂ in both, and no such range is 0.05 eV wide. Within that stretch it comes nearest at 3.40 eV, where ε is −4.0 + 7.0i across c and 3.4 + 11i along c."]}, "run_times": {"this_property": ["r²SCAN single point with independent-particle optics (9 atoms, 396 k-points, 104 bands, k·p interpolation between the k-points): 62 s on 4 vCPUs (AMD EPYC)."]}}